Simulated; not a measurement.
{"formula": "MgAu4Zn3", "space_group": "P4/mmm", "property": "optical response and colour of a metal", "method": {"name": "r²SCAN", "program": "dft", "known_error": "In our tests on 21 metals, its reflectance near 633 nm missed the measured one by 4 percentage points in the median, but by 19 to 28 in copper, TiN and AuAl₂, and in an earlier test by 38 in VN."}, "notes": ["The spectrum is that of independent particles, without local fields or spin–orbit coupling. The free electrons' damping isn't calculated, but taken as 0.1 eV. The transitions between bands are smeared by 0.1 eV, and their lifetimes, which would smooth peaks and dips, are left out.", "A reflectance is a flat surface's at normal incidence, and the colour is that of its mirror reflection in daylight. They and ε are means over polarisations. The film is free-standing and has that mean ε, and the sunlight is AM1.5G. The sphere is far smaller than the wavelength, and a value for a range is a mean over photon energy. The dip is the lowest clear local minimum from 390 to 750 nm, and its place is only rough.", "r²SCAN puts the filled d bands of Au too high, so any transitions from them begin too low, in a true metal by some tenths of an eV.", "The lowest plasmon is taken as the first energy at which ε₁ rises through zero with an ε₂ under 2, or under 5 if that zero is sharp."], "values": {"unscreened_plasma_energy_of_free_electrons_eV": 8.79, "least_unscreened_plasma_energy_over_polarisations_eV": 8.55, "polarisation_of_plasmon_and_onset": "none, as they are those of the mean ε", "lowest_plasmon_eV": null, "interband_onset_eV": null, "reflectance_percent": {"450 nm": 79, "550 nm": 70, "633 nm": 72, "650 nm": 73}, "permittivity_at_633_nm": {"ε1": -15, "ε2": 16}, "dip_in_reflectance": {"wavelength_nm": 560, "reflectance_percent": 70}, "interband_ε2": {"0.5 eV": 41, "0.75 eV": 17, "1 eV": 22, "1.25 eV": 16, "1.5 eV": 11, "2 eV": 15, "3 eV": 5.8, "5 eV": 3.1}, "plasmonic_quality_−ε1/ε2_at_633_nm": 0.94, "colour_CIELAB": {"L*": 88, "a*": 2, "b*": -6, "C*": 6}, "sunlight_absorbed_by_an_opaque_piece_percent": 18, "daylight_through_a_10_nm_film_percent": 21, "width_of_hyperbolic_range_eV": 0.0, "absorption_of_a_small_sphere_in_water_um2_per_um3": {"400 to 700 nm": 11, "700 to 1350 nm": 2.2}, "mean_interband_ε2_from_800_to_2500_nm": 19}, "structure": {"cell": {"a": 4.419, "c": 6.567}, "sites": [["Mg", "1a", 0, 0, 0], ["Au", "4i", 0, 0.5, 0.2572], ["Zn", "1b", 0, 0, 0.5], ["Zn", "1c", 0.5, 0.5, 0], ["Zn", "1d", 0.5, 0.5, 0.5]], "relaxed_in": "r²SCAN", "starting_structure": "a calculated one from the Alexandria database"}, "ground_state": {"method": "r²SCAN", "program": "dft", "energy_above_hull_meV_per_atom": 7, "magnetic_order": "none"}, "notes_on_the_results": {"notes": ["The free electrons' plasma energy is 8.79 eV (8.9 across c and 8.5 along c). The mean ε₁ first rises through zero at 7.16 eV, but with an ε₂ of 2.9 that is too damped to count as a plasmon. With such a loss a zero counts only if its width is under a fifth of its energy, and this one's width is more than that energy. The mean ε has no plasmon up to 21 eV.", "Up to 8 eV, the mean ε₂ of the transitions between bands has a local peak of 17 at 2.3 eV. It is already over 1 at 0.3 eV, the lowest energy that is looked at, so no onset is given.", "Between 0.5 and 5 eV, a small sphere of it in water absorbs with its most prominent peak at 4.48 eV, where its cross-section for each volume is 138 μm² per μm³ and ε is −2.8 + 3.2i for the polarisation that absorbs most. The sphere's plasmon needs ε₁ near −3.5 and a small ε₂."]}, "run_times": {"this_property": ["r²SCAN single point with independent-particle optics (8 atoms, 490 k-points, 245-point k-mesh for the optics, 102 bands, k·p interpolation between the k-points): 58 s on 4 vCPUs (AMD EPYC)."]}}